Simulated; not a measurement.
{"formula": "Bi4Se3", "space_group": "R-3m", "property": "dilute substitutional solute", "of": {"solute": "Sn"}, "method": {"name": "r²SCAN+rVV10 supercell, relaxed in a fixed cell and corrected for its strain", "program": "dft", "known_error": "In pure non-magnetic metals, plain r²SCAN missed 22 measured heats of solution by 0.13 eV on average and up to 0.5, 32 changes of volume by 0.6 Å³ and up to 3.8, with transition metals' the worst, and 18 bindings with a vacancy by 0.07 eV and up to 0.2, and all three heats at saturation were 0.3 to 0.7 eV too high; no compound was checked."}, "notes": ["One atom of Sn took the place of one of Bi or Se in a supercell of 49 atoms that repeats every 11.3 Å, and the atoms were relaxed in the fixed cell. Each of four unlike sites was calculated.", "An element's sites are numbered in the order in which the structure lists them.", "The values leave out spin–orbit coupling."], "caution": "Some of these results are doubtful; see the notes after them.", "values": {"replaces": "Bi", "site": ["Bi", "6c", 0, 0, 0.2879], "heat_of_solution_from_its_element_eV": -0.11, "chemical_potential_of_the_replaced_atom_for_that_heat_from_its_element_eV": 0.0, "heat_of_solution_at_saturation_eV": 0.11, "change_of_volume_Å3_per_solute_atom": -4.9}, "structure": {"cell": {"a": 4.269, "c": 40.779}, "sites": [["Bi", "6c", 0, 0, 0.1456], ["Bi", "6c", 0, 0, 0.2879], ["Se", "3a", 0, 0, 0], ["Se", "6c", 0, 0, 0.4156]], "relaxed_in": "r²SCAN+rVV10", "starting_structure": "a measured one from the Crystallography Open Database"}, "ground_state": {"method": "r²SCAN+rVV10", "program": "dft", "energy_above_hull_meV_per_atom": 5, "magnetic_order": "none"}, "notes_on_the_results": {"notes": ["Its heat of solution on Bi2 is −0.11 eV, counted from grey Sn (space group Fd-3m), so dissolving it gives off heat. That is for the growth of the host that favours the solute most, with a chemical potential, counted from the element at 0 K, of 0.00 eV for Bi, in equilibrium with elemental Bi. The heat would be 0.49 eV on Se2, 0.64 eV on Bi1 and 0.99 eV on Se1, in the growth that favours each. At saturation the heat on Bi2 is 0.11 eV, with chemical potentials, counted from the elements at 0 K, of −0.23 eV for Sn and 0.00 eV for Bi, in equilibrium with elemental Bi, solid Bi₂Se₃ from the Materials Project and solid SnSe from the Materials Project. The higher the heat at saturation, the less dissolves. r²SCAN+rVV10 puts grey tin about 0.1 eV too low beside the metal, which raises a heat that is counted from it.", "With the Sn on Bi2, relaxing moves the nearest atoms: 6 Se by 0.03 Å outwards on average. The Sn stays on the site, and as nearest neighbours has 6 Se at 2.89 to 3.15 Å. By the cell's stress and the host's bulk modulus, each atom of Sn would shrink the crystal by 4.9 Å³, or 16% of a mean atom's volume. This state has no moments, and no run started with one on the solute.", "On Se2 the Sn would change the volume by +0.7 Å³, and has 6 Bi at 2.99 to 3.33 Å. On Bi1 it would change the volume by −5.1 Å³, and has 3 Bi at 2.96 Å and 3 Se at 3.50 Å. On Se1 it would change the volume by +0.4 Å³, and has 6 Bi at 3.04 Å.", "No site between the atoms was calculated. Each cell was relaxed again after the Sn had been pushed 0.3 Å off its place, so that no symmetry could hold it. That gained no more than 0.02 eV. A lower form may still have been missed. Zero-point motion and the entropy of vibrations are left out.", "Only the neutral solute was calculated. The host's bands only touch or overlap slightly, so the real crystal may have a gap, and a charged solute may then cost less.", "The remaining notes are on the crystal's structure and ground state.", "The ground state's bands, in r²SCAN+rVV10, touch or overlap only slightly, and that functional can close a real gap."]}, "run_times": {"this_property": ["Choice of a supercell: 3 s on 16 vCPUs (AMD EPYC).", "r²SCAN+rVV10 single point (7 atoms, 700 k-points): 36 s on 16 vCPUs (AMD EPYC).", "r²SCAN+rVV10 single point, 6 runs: from 33 s (7 atoms, 700 k-points) to 4.2 min (49 atoms, 100 k-points) on 16 vCPUs, summing to 16 min.", "r²SCAN+rVV10 relaxation in a fixed cell, 12 runs (49 atoms, 18 k-points): from 55 s (5 steps) to 2.2 min (7 steps) on 16 vCPUs (AMD EPYC), summing to 19 min.", "Together these used 9.7 vCPU-hours.", "Its runs, timed or not, include those on the perfect crystal, but not any shared ones behind its elements' energies and its competing phases."]}}